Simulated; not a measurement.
{"formula": "Ni7Pt", "space_group": "Fm-3m", "property": "surface energy and work function", "of": {"face": "(1 0 0)", "terminations": ["4 Ni, with Ni3Pt at 1.78 Å beneath it as cut", "Ni3Pt, with 4 Ni at 1.78 Å beneath it as cut"]}, "method": {"name": "r²SCAN on a slab", "program": "dft", "known_error": "In our r²SCAN tests on four faces of Fe and Ni, work functions were 0.25 to 1.0 eV too low, and Fe's mean surface energy matched measurement; other magnets' are untested."}, "notes": ["The slab was started in the crystal's magnetic order, and no other was tried at the face.", "The surface stress is rough: in our test on one face of a metal, it went from 0.8 to 1.9 N/m with the mesh and the thickness.", "The moments are sizes, for each element's outermost atoms, however deep those lie. Each is within a sphere whose radius is about 0.4 of its atom's shortest bond, so a change in that bond at the face changes the value by that alone.", "The cut breaks 47.3 Ni–Ni (2.52 Å) and 15.8 Ni–Pt (2.52 Å) bonds per nm², for the two new faces together.", "The slab's two sides differ, so its energy and stress are their means, and any pair of numbers is in the order of the terminations.", "The slab is bare and stoichiometric. A learned potential (PET-OMat) chose its cut and starting positions, from which r²SCAN relaxed it, with its middle held. A reconstruction may have been missed, and no other thickness was tried.", "The values leave out spin–orbit coupling.", "The remaining notes are on the crystal's structure and ground state.", "r²SCAN can give a metal moments that are too large, or that the real one lacks, and can choose the wrong order."], "structure": {"cell": {"a": 7.119}, "sites": [["Ni", "4a", 0, 0, 0], ["Ni", "24d", 0, 0.25, 0.25], ["Pt", "4b", 0.5, 0.5, 0.5]], "relaxed_in": "r²SCAN", "starting_structure": "a calculated one from the Alexandria database", "slab": {"atoms": 24, "thickness_A": 10.7, "surface_cell": {"a": 5.03, "b": 5.03, "gamma": 90.0}}}, "values": {"mean_surface_energy_J_per_m2": 2.43, "work_function_eV": [4.92, 5.1], "mean_tensile_surface_stress_averaged_over_directions_N_per_m": 2.0, "outer_atoms_move_out_from_slab_middle_A": [{"Ni": -0.08}, {"Ni": -0.11, "Pt": 0.03}], "moment_within_spheres_of_topmost_atoms_μB": [{"Ni": 0.91}, {"Ni": 0.88}], "their_moment_within_spheres_in_the_crystal_μB": [{"Ni": 0.81}, {"Ni": 0.85}]}, "ground_state": {"method": "r²SCAN", "program": "dft", "energy_above_hull_meV_per_atom": 10, "magnetic_order": "ferromagnetic"}, "run_times": {"this_property": ["The learned potential PET-OMat, first guess at the structure, which DFT may not use (8 atoms): 9 s on 4 vCPUs (AMD EPYC).", "The learned potential PET-OMat, screening and relaxations of candidate slabs, 3 runs (at most 96 atoms): from 24 s (1 face) to 52 s (7 faces) on 16 vCPUs (AMD EPYC), summing to 1.8 min.", "r²SCAN relaxation in a fixed cell, 3 runs (spin-polarised, cell with vacuum): from 45 s (24 atoms, 64 k-points, 4 steps) to 5.2 min (40 atoms, 48 k-points, 4 steps) on 16 vCPUs (AMD EPYC), summing to 9.8 min.", "r²SCAN relaxation in a fixed cell (24 atoms, 64 k-points, spin-polarised, cell with vacuum, 5 steps): 5 s on one H100 GPU.", "r²SCAN single point, 5 runs (spin-polarised): from 2.7 min (8 atoms, 1,936 k-points) to 9.8 min (24 atoms, 121 k-points, cell with vacuum) on 4 vCPUs, summing to 25 min.", "r²SCAN single point, 2 runs (40 atoms, 88 k-points, spin-polarised, cell with vacuum): 3.6 to 5.2 min each on 16 vCPUs (AMD EPYC).", "Together these used 7.1 vCPU-hours and 5 s of an H100.", "These runs were for 4 cuts of its faces together."]}}